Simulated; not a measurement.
{"formula": "TlCuBr5", "space_group": "C2/c", "property": "band gap", "method": {"name": "HSE06, without phonons or spin–orbit coupling, but for the values that name the coupling", "program": "dft", "known_error": "We have no test on such magnets, and in our tests on 44 magnetic insulators of 3d metals HSE06 missed the measured gap by 0.7 eV on average."}, "notes": ["That is with the moments along c, and is only an estimate, since a magnet's band edges may be other states in the two methods.", "Coordinates of k are in the reciprocal axes of the conventional cell.", "The remaining notes are on the crystal's structure and ground state.", "r²SCAN binds monovalent Cu in halides too weakly against divalent Cu and the metal, by 0.3 to 0.5 eV for each Cu atom in our tests against measurement. So it makes the real CuCl, CuBr and CuI unstable, and halides with less Cu too stable.", "r²SCAN+rVV10 can choose the wrong magnetic order, or give one to a crystal that really has none."], "caution": "The crystal's structure or ground state is in some doubt; see the notes after the results.", "values": {"band_gap_eV": 1.42, "gap_type": "indirect", "valence_top_at": "zone-boundary point k = (0.5, 0.5, −0.5)", "conduction_bottom_at": "zone-boundary point k = (1, 0, −0.5)", "least_direct_gap_eV": 1.69, "least_direct_gap_at": "zone-boundary point k = (0.5, 0.5, −0.5)", "band_gap_with_spin_orbit_eV": 1.39, "sizes_of_the_largest_moments_within_atomic_spheres_μB": {"Cu": 0.5}}, "structure": {"cell": {"a": 11.687, "b": 8.402, "c": 10.056, "beta": 114.84}, "sites": [["Tl", "4e", 0, 0.3615, 0.25], ["Cu", "4a", 0, 0, 0], ["Br", "4e", 0, 0.0269, 0.25], ["Br", "8f", 0.0219, 0.2737, 0.9877], ["Br", "8f", 0.2208, 0.4821, 0.3669]], "relaxed_in": "r²SCAN+rVV10", "starting_structure": "a calculated one from the Alexandria database"}, "ground_state": {"method": "r²SCAN+rVV10", "program": "dft", "energy_above_hull_meV_per_atom": 89, "band_gap_eV": 0.22, "band_gap_with_spin_orbit_eV": 0.19, "magnetic_order": "antiferromagnetic"}, "notes_on_the_results": {"notes": ["The gap with spin–orbit coupling is HSE06's, less the 0.03 eV that the coupling takes from the gap in r²SCAN+rVV10 on this structure.", "The coupling changes the ground state's gap by at most a third, and on average narrows its direct gaps by under a third of the least one, so the bands are taken not to be inverted by it.", "The remaining notes are on the crystal's structure and ground state.", "The crystal's relaxation moved far from the starting structure.", "The crystal's strongest bonds, judged by their lengths, formed chains before its relaxation, and now form a three-dimensional network."]}, "run_times": {"this_property": ["HSE06 single point with band energies, 2 runs (14 atoms, 18 k-points, spin-polarised): 33 s (bands at 6 k-points) and 35 s (bands at 7 k-points) on 16 vCPUs (AMD EPYC)."]}}